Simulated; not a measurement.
{"formula": "KMgIrCl6", "space_group": "P-31c", "property": "Bader charges", "method": {"name": "r²SCAN+rVV10, with Bader's analysis of the density", "program": "our DFT code", "known_error": "In our tests on over 100 crystals, our DFT code's and VASP's mean charges of an element differed by 0.01 e in the median, and by about 0.3 e at most, in perchlorates, where our DFT code's match a calculation with all the electrons."}, "notes": ["A Bader charge is not an oxidation state: in a salt it's usually smaller, and in an alloy it also counts how the atoms share the space.", "Our own script averages the atoms' charges, and gives any maximum of the density on a bond between two like atoms of a non-metal or metalloid to those atoms.", "The values leave out spin–orbit coupling.", "The remaining notes are on the crystal's structure and ground state.", "In our tests on compounds of Rh, Ir, Pd, Pt or Au with oxygen or a halogen, the gap in r²SCAN+rVV10 was typically 30 to 50% narrower than HSE06's, which may itself be too wide.", "With spin–orbit coupling a gap in r²SCAN+rVV10 is usually too narrow, so it needn't be nearer the real one than the gap without."], "structure": {"cell": {"a": 6.256, "c": 13.751}, "sites": [["K", "2b", 0, 0, 0], ["Mg", "2c", "1/3", "2/3", 0.25], ["Ir", "2d", "2/3", "1/3", 0.25], ["Cl", "12i", 0.0166, 0.37, 0.651]], "relaxed_in": "r²SCAN+rVV10", "starting_structure": "a calculated one from the Alexandria database"}, "values": {"mean_charges_e": {"K": 0.88, "Mg": 1.73, "Ir": 1.06, "Cl": -0.61}, "mean_basin_volumes_Å3": {"K": 21.7, "Mg": 5.5, "Ir": 14.8, "Cl": 30.3}}, "ground_state": {"method": "r²SCAN+rVV10", "program": "our DFT code", "energy_above_hull_meV_per_atom": 26, "magnetic_order": "none"}, "notes_on_the_results": {"notes": ["The basins leave out 4% of the cell, where the density is under 0.001 electrons per bohr³."]}, "run_times": {"this_property": ["Our DFT code, r²SCAN+rVV10 single point with Bader charges (18 atoms, 108 k-points): 13 s on 16 vCPUs (Intel Xeon)."]}}